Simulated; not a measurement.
{"title": "Cl• breaking the Ge–Si back bond of (*Si)₂(*SiCl)GeCl, from the Ge side, on Si₀.₅Ge₀.₅(100)-(2×1), with one Cl on each dimer atom, at site 2", "sort": "a radical's attack on a back bond", "process": "chemical etching, by neutral molecules or atoms in a vacuum, with no ions, light or solvent", "equation": "(*Si)₂(*SiCl)GeCl + Cl(g) → (*Si)(*SiCl)GeCl₂ + *Si•", "notation": "A star marks an atom that is bound to the rest of the solid, a dot a dangling bond, and (g) one molecule or atom in the gas.", "surface": "Si₀.₅Ge₀.₅(100)-(2×1), with one Cl on each dimer atom.", "molecules": ["Cl, chlorine atom"], "series": [{"series": "A radical breaks one of a surface atom's bonds (the surface: Si₀.₅Ge₀.₅(100)-(2×1), with one Cl on each dimer atom; the site: 2; the bond: to *Si (a back bond); the atom's end groups: Cl; the atom's bonds to the solid: 3; the atom that the radical attacks: the reacting one)", "what_changes": "the etchant", "here": "Cl"}, {"series": "A radical breaks one of a surface atom's bonds (the etchant: Cl; the surface: Si₀.₅Ge₀.₅(100)-(2×1), with one Cl on each dimer atom; the site: 2; the atom's end groups: Cl; the atom's bonds to the solid: 3; the atom that the radical attacks: the reacting one; the kind of bond: one to the solid)", "what_changes": "the bond", "here": "to *Si (a back bond)"}, {"series": "A radical breaks one of a surface atom's bonds (the etchant: Cl; the atom's end groups: Cl; the atom's bonds to the solid: 3; the atom that the radical attacks: the reacting one; the kind of bond: one to the solid)", "what_changes": "the surface and its site, and where an atom has unlike bonds the one that breaks", "here": "Si₀.₅Ge₀.₅(100)-(2×1), with one Cl on each dimer atom; site 2; (*Si)₂(*SiCl)GeCl; bond to *Si (a back bond)"}, {"series": "A radical breaks one of a surface atom's bonds (the etchant: Cl; the surface: Si₀.₅Ge₀.₅(100)-(2×1), with one Cl on each dimer atom; the site: 2; the atom's end groups at first: Cl; the atom that the radical attacks: the reacting one; the kind of bond: one to the solid; the earlier steps' gas: Cl₂)", "what_changes": "the number of earlier steps on that atom, and where an atom has unlike bonds the one that breaks", "here": "0, (*Si)₂(*SiCl)GeCl, bond to *Si (a back bond)"}, {"series": "A radical breaks one of a surface atom's bonds (the etchant: X; the surface: Si₀.₅Ge₀.₅(100)-(2×1), with one X on each dimer atom; the site: atom 50, (*Si)₂(*SiX)GeX; the bond: to *Si (a back bond); the atom's end groups: X; the atom's bonds to the solid: 3; the atom that the radical attacks: the reacting one)", "what_changes": "the halogen X", "here": "Cl"}], "method": {"slab": "The slab was cut from the bulk crystal, with 7 atomic layers and an H-capped back. The lowest 2 layers and their H are held. For this record DFT relaxed all but the 32 held atoms of the slab's 80 (Ge₂₈Si₂₈H₁₆Cl₈), in a periodic cell of 11.07 by 11.07 Å at 90° (1.22 nm²) that is 27.5 Å high.", "dft": "Plane-wave PAW DFT, with a cutoff of 510 eV (around which the plane waves fade out), a 2×2 mesh of k-points shifted from Γ by 0.5 and 0.5 of a step, Gaussian smearing of 0.01 eV and a dipole correction. Each gas is one molecule in a box, at the same cutoff. Structures were converged on r²SCAN+rVV10's own forces, to 0.03 eV/Å unless a doubt says otherwise, by our optimiser, in which a learned potential only chooses the next point. Each energy is then a single point with a search for lower electronic states, magnetic ones included. The values in HSE06-D3(BJ), rev-vdW-DF2 and RPBE are such single points on r²SCAN+rVV10's structures, and not those methods' own minima or saddles. RPBE has no dispersion term, so can put a state that dispersion binds, as it does a large adsorbed molecule, far too high.", "search": "Paths were searched with the potential PET-MAD (PET-MAD-S 1.6, learned from r²SCAN without spin), with D3(BJ) added. From 2 choices of reacting atoms it relaxed 98 poses with the bonds half made, tried to climb from 4 of them to saddles, and drove the bonds from 26 other starts, and found 12 paths, repeats included. 3 of the lowest paths were then tried in DFT. A path, or another reaction altogether, may exist. Beside those counts, a second search from 24 new starts, with another learned potential, offered DFT two further paths. Paths that begin after some other reaction were refused. That was so for 13 of the first search's tries, so another reaction may come first. Products with no other broken bond were also sought from every side of the bond. A further try sought open lines along which to lead the etchant to the bond, but none looked promising in PET-MAD, so DFT followed none.", "zero_point_terms": "They are harmonic, from the vibrations of 10 atoms at and around the reacting bonds, with all the others held.", "warnings": "The optimiser's points go through the program's interface for dynamics, which can warn of a trajectory's energy whenever the search jumps to an unrelated structure. A real change of electronic state at a given structure shows against its single point, and is then listed as a doubt."}, "known_errors": ["For five abstractions of H from silanes and germane by H or Br atoms in the gas, whose measured activation energies are 0.03 to 0.22 eV, r²SCAN+rVV10 and HSE06-D3(BJ) gave no barrier, and CCSD(T) on r²SCAN+rVV10's paths was 67% too low, so all missed our mark. The highest step of one atom's removal didn't predict the measured activation energies of eight whole etches of Si and SiO₂, and missed our mark. Three of those, all by halogens or their atoms, had a stage for which no path to a stable product was found, and the other five were off by 0.8 eV on average (about 80%).", "In a random 44 steps with a whole barrier, a harder search from another seed moved that by a mean 0.04 eV (3%), and lowered no highest saddle by over 0.05 eV, but in two it found only a barrier 0.3 or 0.5 eV (5 or 48%) higher. Of eight with a partial or stray path, it lowered one by 1.05 eV (75% of those barriers' mean). Of 11 with no barrier, it gave a saddle in one. ", "Energies are electronic ones, extrapolated to no smearing, with no zero-point, thermal or entropy terms and no spin–orbit coupling. They hold for this slab and coverage, and the slab's size wasn't varied for this case.", "So the lack of a path doesn't show that this step is hard."], "doubts": ["Semilocal DFT spreads an unpaired electron too widely, which usually lowers a radical's barriers, and can remove them.", "Spin–orbit coupling is left out. It lowers a free halogen atom more than a bound one, so energies from the gas are too low, slightly for Cl and most for I.", "The alloy is one random arrangement, with each layer half Ge and every dimer Si–Ge, whereas Ge gathers at a real face.", "Some of these results are doubtful; see the notes after them."], "reacting_bonds": {"mechanism_searched": "The radical binds to the reacting Ge atom, and the bond parts. An attack on the bond's other atom is another step.", "where_the_product's_search_began": "directly", "bonds_to_form": ["Ge50–Cl81"], "bonds_to_break": ["Ge50–Si42"]}, "outcome": "No path for this step was found, so the barrier is unknown. The search ended thus: “The etchant had already reacted where the path began.” The product is the lowest that a separate search with the potential found, relaxed by DFT.", "values": [{"quantity": "barrier", "definition": "No path was found.", "eV": null}, {"quantity": "adsorption energy", "definition": "The energy of the adsorbed complex less that of the reactants apart. It's negative where the gas binds, before it reacts. Only places near the reacting sites were searched.", "eV": {"r²SCAN+rVV10": -0.31, "HSE06-D3(BJ)": -0.23, "rev-vdW-DF2": -0.43, "RPBE": -0.11}, "agreement": "The slab's 3 methods with dispersion agree on the sign, and span 0.20 eV, or 65% of r²SCAN+rVV10's value. RPBE, without dispersion, has the same sign as r²SCAN+rVV10.", "zero_point_term_to_add_eV": {"r²SCAN+rVV10": 0.01}}, {"quantity": "reaction energy", "definition": "The energy of the surface after the step less that of the reactants apart. It's negative where the step releases energy.", "eV": {"r²SCAN+rVV10": -1.29, "HSE06-D3(BJ)": -1.22, "rev-vdW-DF2": -1.33, "RPBE": -0.59}, "agreement": "The slab's 3 methods with dispersion agree on the sign, and span 0.11 eV, or 9% of r²SCAN+rVV10's value. RPBE, without dispersion, has the same sign as r²SCAN+rVV10.", "zero_point_term_to_add_eV": {"r²SCAN+rVV10": 0.02}}], "notes": ["HSE06-D3(BJ)'s values are less sure, since the program warned of the surface after the step (dispersion reference change)."], "states": {"about": "All of these are r²SCAN+rVV10's, unless a key names another method. An atom's number is its place in the cell, and a bonded neighbour is any atom within about 1.3 times the sum of the covalent radii, which at a saddle can be a mere contact. Energies count from the surface before the step, with any arriving gas far away. Bader's charges are left out where their basins were doubtful, and on a slab with covalent bonds between like atoms, where their signs can mislead. Löwdin's are on another scale, and are too positive by the electrons that their orbitals miss, as their mean shows. Atoms' moments are Hirshfeld's. A slab's gap and edges are those of the whole thin slab at its k-points, surface states and underside included, so they aren't the material's own. Those points omit Γ, so they can overstate even the slab's gap, and serve only to compare states. The dipole is the whole cell's, and is positive where its positive end is on top.", "in_order": [{"state": "the surface before the step", "is": "a minimum", "lengths_Å": {"Ge50–Si42": 2.41}, "bonded_neighbours_Å": {"Si42": "Si49 2.36, Si37 2.37, Si34 2.38, Ge50 2.41", "Ge50": "Cl74 2.16, Si47 2.40, Si42 2.41, Si53 2.46"}, "loewdin_charges_e": {"Si42": 0.01, "Ge50": 0.25, "mean of all atoms": 0.04}, "gap_eV": {"r²SCAN+rVV10": 1.48, "HSE06-D3(BJ)": 1.89}, "band_edges_from_the_vacuum_eV": {"r²SCAN+rVV10": {"highest_filled": -6.31, "lowest_empty": -4.83}, "HSE06-D3(BJ)": {"highest_filled": -6.61, "lowest_empty": -4.71}}, "dipole_e_Å": -0.9}, {"state": "the arriving gas", "is": "an atom of Cl", "bonded_neighbours_Å": {"Cl81": "none"}, "loewdin_charges_e": {"Cl81": 0.01, "mean of all atoms": 0.01}, "moments_muB": {"molecule": 1.0, "Cl81": 1.0}}, {"state": "the adsorbed complex", "is": "a minimum off the path, the lowest that was found with the gas whole, which may lie at another site", "energy_eV": -0.31, "lengths_Å": {"Cl81–Cl74": 2.74, "Cl81–Cl79": 3.47}, "bonded_neighbours_Å": {"Cl74": "Ge50 2.19", "Cl79": "Si55 2.04", "Cl81": "none"}, "loewdin_charges_e": {"Cl74": -0.12, "Cl79": -0.15, "Cl81": -0.17, "mean of all atoms": 0.04}, "moments_muB": {"cell": 1.0, "Cl81": 0.76, "Cl74": 0.15}, "gap_eV": {"r²SCAN+rVV10": 0.28, "HSE06-D3(BJ)": 0.85}, "dipole_e_Å": -1.15}, {"state": "the surface after the step", "is": "a minimum", "energy_eV": -1.29, "lengths_Å": {"Ge50–Cl81": 2.2, "Ge50–Si42": 3.18}, "bonded_neighbours_Å": {"Si42": "Si37 2.34, Si49 2.35, Si34 2.36", "Ge50": "Cl81 2.20, Cl74 2.20, Si47 2.43, Si53 2.48", "Cl81": "Ge50 2.20"}, "loewdin_charges_e": {"Si42": 0.01, "Ge50": 0.45, "Cl81": -0.19, "mean of all atoms": 0.04}, "moments_muB": {"cell": 1.0, "Si42": 0.43}, "gap_eV": {"r²SCAN+rVV10": 0.71, "HSE06-D3(BJ)": 1.02}, "band_edges_from_the_vacuum_eV": {"r²SCAN+rVV10": {"highest_filled": -6.09, "lowest_empty": -5.37}, "HSE06-D3(BJ)": {"highest_filled": -6.34, "lowest_empty": -5.32}}, "dipole_e_Å": -0.93}]}, "structures": {"about": "Positions in Å of the reacting groups and the atoms that hold them, with the vacuum along +z. The minima and saddles are r²SCAN+rVV10's. The slab is periodic in its plane, so two bonded atoms may be printed a cell apart.", "the surface before the step": "Si34 5.54 8.31 12.63; Si37 8.28 5.54 12.37; Si42 6.97 6.85 13.85; Si47 9.77 9.63 13.90; Si49 6.04 5.09 15.12; Ge50 8.81 7.78 15.09; Si53 10.55 6.04 15.15; Cl74 8.26 8.31 17.12", "the surface after the step": "Si34 5.52 8.31 12.63; Si37 8.28 5.55 12.37; Si42 6.92 6.81 13.80; Si47 9.81 9.65 13.95; Si49 6.02 5.08 15.11; Ge50 9.27 7.94 15.59; Si53 10.60 5.89 15.18; Cl74 10.46 8.42 17.38; Cl81 7.29 8.29 16.46"}, "notes_on_the_results": {"doubts": ["The program warned of the electronic state or energy of the surface after the step (changed spin)."]}, "run_times": ["search for the step's paths with the learned potential PET-MAD and D3(BJ), 2 runs (81 atoms): 1,269 to 2,481 s each on 16 vCPUs (AMD EPYC).", "starts for a second search with the learned potential PET-MAD and D3(BJ), 2 runs (81 atoms): 81 to 119 s each on 8 vCPUs (AMD EPYC, Intel Xeon).", "searches for saddles and their ends with a learned potential, and not DFT, 2 runs (81 atoms): 62 to 113 s each on one shared H100.", "single points on a second search's paths with the learned potential PET-MAD and D3(BJ), 2 runs (81 atoms): 34 to 43 s each on 4 vCPUs (AMD EPYC).", "r²SCAN+rVV10 relaxation, with the learned potential PET-MAD choosing the steps, 6 runs (80 to 81 atoms): 54 to 2,324 s each on 16 vCPUs (AMD EPYC, Intel Xeon).", "r²SCAN+rVV10 single point, with a search for lower electronic states, 9 runs (80 to 81 atoms): 100 to 331 s each on 16 vCPUs (AMD EPYC, Intel Xeon).", "r²SCAN+rVV10 relaxation of a molecule in the DFT code, with the learned potential PET-MAD choosing the steps (1 atoms): 75 s on 8 vCPUs (AMD EPYC).", "r²SCAN+rVV10 single point of a molecule in the DFT code, with a search for lower electronic states (1 atoms): 127 s on 8 vCPUs (AMD EPYC).", "r²SCAN+rVV10 search for saddles and their ends in the DFT code, with the learned potential PET-MAD choosing the steps, 2 runs (81 atoms): 2,397 to 23,006 s each on 16 vCPUs (AMD EPYC, Intel Xeon).", "search for the lowest product with the learned potential PET-MAD and D3(BJ) (81 atoms): 245 s on 16 vCPUs (AMD EPYC).", "rev-vdW-DF2 single point of a molecule in the DFT code, with a search for lower electronic states (1 atoms): 102 s on 8 vCPUs (AMD EPYC).", "RPBE single point of a molecule in the DFT code, with a search for lower electronic states (1 atoms): 35 s on 8 vCPUs (AMD EPYC).", "HSE06-D3(BJ) single point of a molecule in the DFT code, with a search for lower electronic states (1 atoms): 33 s on 8 vCPUs (AMD EPYC).", "rev-vdW-DF2 single point, with a search for lower electronic states, 4 runs (80 to 81 atoms): 73 to 267 s each on 16 vCPUs (AMD EPYC, Intel Xeon).", "RPBE single point, with a search for lower electronic states, 4 runs (80 to 81 atoms): 45 to 182 s each on 16 vCPUs (AMD EPYC, AMD EPYC 9755).", "HSE06-D3(BJ) single point, with a search for lower electronic states (80 atoms): 18 s on one H200.", "HSE06-D3(BJ) single point, with a search for lower electronic states, 3 runs (81 atoms): 24 to 25 s each on one H100.", "r²SCAN+rVV10 force constants by finite differences in the DFT code, 8 runs (80 to 81 atoms): 578 to 2,604 s each on 16 vCPUs (AMD EPYC 9755, Intel Xeon 6975P-C).", "r²SCAN+rVV10 force constants by finite differences in the DFT code (1 atoms): 80 s on 8 vCPUs (AMD EPYC).", "rev-vdW-DF2 single points on 3 structures in the DFT code, with a search for lower electronic states (81 atoms): 819 s on 16 vCPUs (Intel Xeon).", "RPBE single points on 3 structures in the DFT code, with a search for lower electronic states (81 atoms): 451 s on 16 vCPUs (AMD EPYC).", "HSE06-D3(BJ) single points on 3 structures in the DFT code, with a search for lower electronic states (81 atoms): 2,964 s on 16 vCPUs (AMD EPYC).", "single points of a molecule or a capped cluster in HSE06-D3(BJ), ωB97M-V, r²SCAN+rVV10, in a triple-zeta basis, in the DFT code, 3 runs (1 to 30 atoms): 4 to 664 s each on 8 vCPUs (AMD EPYC).", "search for open lines to the bond with the learned potential PET-MAD and D3(BJ) (81 atoms): 663 s on 16 vCPUs (Intel Xeon).", "search for an intact product with the learned potential PET-MAD and D3(BJ) (81 atoms): 214 s on 16 vCPUs (Intel Xeon)."]}